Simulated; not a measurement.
{"formula": "Sc8RhAg2", "space_group": "C2/m", "property": "relaxed structure and formation energy", "method": {"name": "r²SCAN", "program": "dft", "known_error": "On alloys and other crystals with few anions or none in our tests, it missed measured formation enthalpies by 0.05 eV per atom and volumes by 1.5% on average. Its competing phases and elements may have used any of our builds. Put on one zero, their energies agreed within 0.13 meV per atom in nine of ten, but about one magnetic run in fifty ended in another state."}, "notes": ["A learned potential took the relaxation's first steps, and DFT finished it. No distortion of lower symmetry was looked for, except any that an order of spins or orbitals brings, so the crystal may be unstable against one.", "The hull is built from a list of measured and predicted phases of these elements, in the same method. Most of those were relaxed by a learned potential and then loosely by DFT, which in a few left the potential's cell as it was.", "In our tests the cohesive energies of 22 transition metals missed by 0.4 eV per atom on average, and a compound carries its elements' errors in proportion.", "The states at the Fermi level are averaged over about 0.1 eV.", "A label such as Sc1 counts that element's sites, in the structure's order.", "The formation energy is relative to hcp Sc (ferromagnetic in r²SCAN, unlike the real metal; the moments lower that metal by about 40 meV per Sc atom), fcc Rh and fcc Ag.", "Our list of phases has no other structure of this formula, so none was compared."], "caution": "Some of these results are doubtful; see the notes after them.", "values": {"formation_energy_eV_per_atom": -0.3, "energy_above_hull_meV_per_atom": 16, "cohesive_energy_eV_per_atom": 4.25, "band_gap_eV": 0.0, "states_at_fermi_level_per_eV_per_atom": 0.48, "unenhanced_sommerfeld_coefficient_mJ_per_K2_per_mol_of_atoms": 1.14, "density_g_per_cm3": 4.76, "volume_Å3_per_atom": 21.51, "magnetic_order": "ferromagnetic", "kind_of_order_is_decided_in_this_method": false, "net_moment_μB_per_formula_unit": 0.84, "dimensions_of_bonding": 3, "is_polar": false, "nearest_neighbours_Å": {"Sc–Rh": 2.66, "Sc–Ag": 2.7}, "neighbours": {"Sc1": "1 Rh at 2.70 Å, 2 Ag at 3.06 Å and 8 Sc at 3.13 to 3.54 Å", "Sc2": "1 Rh at 2.66 Å, 3 Ag (1 at 2.71 and 2 at 3.04 Å) and 9 Sc at 3.16 to 3.67 Å", "Sc3": "3 Ag (1 at 2.70 and 2 at 3.13 Å) and 10 Sc at 3.16 to 3.62 Å", "Sc4": "1 Ag at 2.74 Å, 2 Rh at 2.89 Å and 8 Sc at 3.11 to 3.48 Å", "Rh": "8 Sc (2 at 2.66, 2 at 2.70 and 4 at 2.89 Å) [cube]", "Ag": "9 Sc at 2.70 to 3.13 Å"}, "lowest_mixture_of_other_formulas": [{"formula": "Sc2Ag", "space_group": "Fd-3m", "share_of_atoms": 0.482, "formation_energy_eV_per_atom": -0.195, "structure_is_from": "Alexandria"}, {"formula": "Sc50Rh13Ag3", "space_group": "Fm-3", "share_of_atoms": 0.462, "formation_energy_eV_per_atom": -0.481, "structure_is_by_analogy": true}, {"formula": "Sc", "share_of_atoms": 0.056}], "energy_above_that_mixture_meV_per_atom": 16}, "structure": {"cell": {"a": 16, "b": 4.884, "c": 6.411, "beta": 109.18}, "sites": [["Sc", "4i", 0.0931, 0, 0.4358], ["Sc", "4i", 0.1609, 0, 0.9628], ["Sc", "4i", 0.3051, 0, 0.7078], ["Sc", "4i", 0.4746, 0, 0.2143], ["Rh", "2a", 0, 0, 0], ["Ag", "4i", 0.3174, 0, 0.2971]], "relaxed_in": "r²SCAN", "before_relaxation": {"source": "a calculated one from the Alexandria database", "space_group": "C2/m", "cell": {"a": 16.033, "b": 4.875, "c": 6.471, "beta": 109.75}, "sites": [["Sc", "4i", 0.0944, 0, 0.4339], ["Sc", "4i", 0.1609, 0, 0.9591], ["Sc", "4i", 0.306, 0, 0.7114], ["Sc", "4i", 0.475, 0, 0.2122], ["Rh", "2a", 0, 0, 0], ["Ag", "4i", 0.3179, 0, 0.3006]]}}, "notes_on_the_results": {"notes": ["The magnetic order is undecided, since the lowest states are too close to rank with confidence. DFT often gives a metal weak moments that the real one lacks, so this one's may not be real."]}, "run_times": {"relaxation_and_ground_state": ["The learned potential PET-MAD, first guess at the structure, which DFT may not use (11 atoms): 14 s on 4 vCPUs (Intel Xeon).", "r²SCAN single point, 2 runs (11 atoms): 15 s (144 k-points, light settings) and 21 s (48 k-points, spin-polarised) on 4 vCPUs (AMD EPYC).", "r²SCAN single point, 18 runs (spin-polarised): from 10 s (11 atoms, 144 k-points, light settings) to 1.7 min (22 atoms, 96 k-points, light settings) on 16 vCPUs (AMD EPYC), summing to 13 min.", "r²SCAN relaxation (11 atoms, 200 k-points, spin-polarised, 5 steps): 33 s on 16 vCPUs (AMD EPYC).", "r²SCAN single point with band energies (11 atoms, 432 k-points, bands at 282 k-points, spin-polarised): 55 s on 16 vCPUs (AMD EPYC).", "Together these used 3.9 vCPU-hours."]}}